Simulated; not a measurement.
{"formula": "La2Co2Ga2N", "space_group": "C2/m", "property": "plasma frequency and Fermi velocity", "method": {"name": "r²SCAN", "program": "The DFT code and BoltzTraP2 26.3.1", "known_error": "In our tests on 28 metals, its plasma frequencies missed the measured ones by 13% in the median and were mostly too high, most of all in the magnets Fe and FeSn, at 1.7 and 2.6 times the measured."}, "notes": ["BoltzTraP2 interpolated the bands from 1145 irreducible k-points. The sums over the Fermi surface are at 300 K, without spin–orbit coupling, averaged over magnetic domains. The plasma frequency is Drude's, unscreened. All electrons are taken to have one mean free path λ, which isn't calculated. Correlations that make electrons heavier are left out.", "These are the figures of the magnetic order that is given, and can change much with that order.", "The remaining notes are on the crystal's structure and ground state.", "r²SCAN can give a metal moments that are too large, or that the real one lacks, and can choose the wrong order.", "r²SCAN puts the magnetic metals Cr, Fe and Co too low in energy beside many of their compounds, so this crystal's energy above the hull may be too high."], "caution": "The crystal's structure or ground state is in some doubt; see the notes after the results.", "values": {"plasma_frequency_eV": 1.66, "rms_fermi_velocity_1e5_m_per_s": 2.53, "resistivity_times_mean_free_path_1e-16_ohm_m2": 48.8, "lowest_plasma_frequency_eV": 0.97, "highest_plasma_frequency_eV": 2.19, "resistivity_times_mean_free_path_along_best_axis_1e-16_ohm_m2": 30.1, "resistivity_times_mean_free_path_along_worst_axis_1e-16_ohm_m2": 128}, "structure": {"cell": {"a": 11.436, "b": 4.063, "c": 7.225, "beta": 129.48}, "sites": [["La", "4i", 0.4497, 0, 0.1794], ["Co", "4i", 0.1882, 0, 0.2931], ["Ga", "4i", 0.1759, 0, 0.6162], ["N", "2a", 0, 0, 0]], "relaxed_in": "r²SCAN", "starting_structure": "a calculated one from the Alexandria database"}, "ground_state": {"method": "r²SCAN", "program": "dft", "energy_above_hull_meV_per_atom": 138, "magnetic_order": "antiferromagnetic"}, "notes_on_the_results": {"notes": ["The plasma frequency is 2.19 eV at 5° from the normal to the bc plane, 1.60 along b and 0.97 at 5° from c, with a root mean square of 1.66. On their own k-mesh, these sums have 0.30 states per eV and atom at the Fermi level.", "The resistivity times λ is 30.1 × 10⁻¹⁶ Ω m² normal to the bc plane, 48.9 along b and 128 along c, with a harmonic mean of 48.8.", "The remaining notes are on the crystal's structure and ground state.", "In its magnetic order, a distortion strains the crystal by up to 0.6% and shifts atoms by up to 0.03 Å, which is averaged out in the structure that is given."]}, "run_times": {"this_property": ["r²SCAN single point with band energies, 6 runs (14 atoms, 384 k-points, spin-polarised): from 58 s (bands at 170 k-points) to 1.8 min (bands at 320 k-points) on 16 vCPUs (AMD EPYC), summing to 8.4 min.", "BoltzTraP2, band interpolation and Boltzmann transport, 3 runs (14 atoms, 14 bands): from 4 s (170 irreducible k-points) to 10 s (1,145 irreducible k-points) on 4 vCPUs (AMD EPYC), summing to 19 s.", "Together these used 2.3 vCPU-hours."]}}